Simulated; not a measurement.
{"formula": "MgNiF4", "space_group": "I4_1md", "property": "orbital make-up of the electronic states", "method": {"name": "r²SCAN+U (U = 2.4 eV on Ni), with Löwdin's projections of the states", "program": "our DFT code", "known_error": "In our tests on eleven compounds of Cr to Ni, VASP's U, which acts on other orbitals than our DFT code's, gave the d states 1 to 9 points more of the valence edge, in one made the lowest empty state another band's, and moved the d states' centre up by up to 0.4 eV and the anion's p down by up to 0.6 in the five where those were compared, while another choice of orbitals often changes a share by 10 to 60% of itself."}, "notes": ["Our DFT code projects the states on free atoms' orbitals, made orthogonal by Löwdin's method, and our own script averages over energy, so counts and shares are approximate.", "A shell's centre is the mean energy of the middle 80% of its filled states, over all its element's atoms, and its marks are the means around their 10% and 90% points. Its count includes its share of the bonds, so a formally empty shell has one too.", "What a shell has below the lowest energy that is counted, as in the 2s bands of N, O and F, is left out, so its count can be short.", "Energies are from the valence-band top, and states are counted down to −12 eV. A shell may have gaps between its marks, so its centre is a mean and needn't be a level. Weight in a distant band can pull a mark far out, and the centre too.", "The U lowers the filled states of the shell that it acts on and raises the empty ones, so these figures depend on its size.", "The shares of the highest filled and the lowest empty state are means over any states that are degenerate with them. Those within 0.3 eV can differ, since a flatter band nearby can outweigh that state.", "The rest of the states lies in shells that aren't named, such as most elements' outer s, or in no orbital, as between the atoms. Most metals' empty p shells aren't projected on, so their neighbours' counts and shares take in part of that weight.", "The remaining notes are on the crystal's structure and ground state.", "In our tests on five chlorides and bromides, the gap in r²SCAN with a U was up to 1.5 eV too narrow. We have tested no fluoride, whose gap may be several eV too narrow.", "r²SCAN+U can choose the wrong magnetic order, or give one to a crystal that really has none."], "structure": {"cell": {"a": 6.57, "c": 6.117}, "sites": [["Mg", "4a", 0, 0, 0], ["Ni", "4a", 0, 0, 0.4972], ["F", "8b", 0, 0.196, 0.7504], ["F", "8b", 0, 0.1982, 0.2456]], "relaxed_in": "r²SCAN+U (U = 2.4 eV on Ni)", "starting_structure": "a calculated one from the Alexandria database"}, "values": {"filled_shells": {"Ni 3d": {"electrons_per_atom": 8.1, "centre_eV": -1.49, "lower_mark_eV": -4.6, "upper_mark_eV": -0.1}, "F 2p": {"electrons_per_atom": 5.8, "centre_eV": -3.02, "lower_mark_eV": -4.8, "upper_mark_eV": -1.3}}, "shares_within_0.3_eV_of_the_valence_band_top_percent": {"Ni 3d": 73, "F 2p": 26, "the rest": 1}, "shares_within_0.3_eV_of_the_conduction_band_bottom_percent": {"Ni 3d": 89, "F 2p": 8, "the rest": 2}, "shares_of_the_highest_filled_state_percent": {"Ni 3d": 66, "F 2p": 34}, "shares_of_the_lowest_empty_state_percent": {"Ni 3d": 90, "F 2p": 4, "the rest": 6}}, "ground_state": {"method": "r²SCAN+U", "program": "our DFT code", "energy_above_hull_meV_per_atom": 1, "magnetic_order": "antiferromagnetic"}, "run_times": {"this_property": ["Our DFT code, r²SCAN+U single point with density of states (12 atoms, 6×6×6 k-mesh, 13×13×13 k-mesh for the density of states, spin-polarised): 64 s on 16 vCPUs (AMD EPYC)."]}}